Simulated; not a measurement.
{"formula": "V3O5", "space_group": "P-1", "property": "electronic permittivity and Born charges", "method": {"name": "HSE06 perturbation theory, with the ions held, on the structure from r²SCAN+U (U = 1 eV on V), in its magnetic order", "program": "dft", "known_error": "In our tests of HSE06 on 15 magnetic insulators, beside four in which it gave no value or didn't finish, the electronic permittivity was typically 6% from the measured one, and no crystal's mean error was much over 10%, except in two compounds of Eu, whose values were 20 and 51% too high."}, "notes": ["The indices and the reflectance, at normal incidence, hold well below the gap and above the vibrations, and the polarisability is by Clausius and Mossotti's relation. A single permittivity is a mean over directions, and the single index and the reflectance follow from the mean electronic permittivity. The principal indices are listed lowest first, and the birefringence is their spread.", "Tensors have x along a and y in the plane of a and b, and a Born tensor is that of the atom at its site's listed position, with a row for each direction of the field. An element's sites are numbered in the structure's order.", "The structure's stability wasn't tested in HSE06.", "The remaining notes are on the crystal's structure and ground state.", "In our tests on oxides, the gap in r²SCAN with a U missed measured ones by 0.5 eV on average, and was about as often too wide as too narrow.", "r²SCAN+U can choose the wrong magnetic order, or give one to a crystal that really has none.", "With a U, an order of the d orbitals can distort a crystal far more than it really does."], "caution": "Some of these results are doubtful; see the notes after them.", "structure": {"cell": {"a": 5.086, "b": 5.62, "c": 6.948, "alpha": 108.93, "beta": 90.8, "gamma": 116.69}, "sites": [["V", "1a", 0, 0, 0], ["V", "1b", 0, 0, 0.5], ["V", "2i", 0.3618, 0.733, 0.2758], ["V", "2i", 0.3721, 0.738, 0.7768], ["O", "2i", 0.0502, 0.3957, 0.1647], ["O", "2i", 0.1925, 0.9921, 0.2485], ["O", "2i", 0.2674, 0.8334, 0.5515], ["O", "2i", 0.3471, 0.3728, 0.6613], ["O", "2i", 0.4168, 0.1532, 0.939]], "relaxed_in": "r²SCAN+U (U = 1 eV on V)", "starting_structure": "a calculated one from the Open Quantum Materials Database"}, "values": {"electronic_permittivity": 6.13, "refractive_index": 2.48, "principal_refractive_indices": [2.398, 2.431, 2.597], "birefringence": 0.199, "reflectance_below_the_gap": 0.18, "electronic_polarisability_Å3_per_formula_unit": 12.4, "electronic_permittivity_tensor": [[6.08, 0.3, 0.18], [0.3, 6.43, 0.29], [0.18, 0.29, 5.89]], "born_charges_e": [{"site": "V1", "mean": 4.02, "tensor": [[4.55, 0.54, 1.14], [0.05, 3.62, -0.15], [0.37, -0.04, 3.9]]}, {"site": "V2", "mean": 3.44, "tensor": [[3.42, 0.96, -0.29], [1.0, 3.24, 0.31], [-0.15, 0.71, 3.66]]}, {"site": "V3", "mean": 4.87, "tensor": [[4.89, 0.33, 0.25], [0.6, 5.22, 0.38], [0.07, 0.25, 4.51]]}, {"site": "V4", "mean": 3.51, "tensor": [[2.83, -0.58, -0.2], [-0.61, 4.19, 0.11], [0.3, 0.11, 3.53]]}, {"site": "O1", "mean": -2.31, "tensor": [[-1.99, -0.9, -0.17], [-0.96, -3.33, -1.25], [-0.18, -1.2, -1.61]]}, {"site": "O2", "mean": -2.46, "tensor": [[-2.72, 0.02, -0.24], [0.12, -2.25, 0.78], [-0.19, 0.59, -2.41]]}, {"site": "O3", "mean": -2.33, "tensor": [[-1.91, 0.31, -0.3], [0.32, -2.04, 0.28], [-0.17, 0.32, -3.04]]}, {"site": "O4", "mean": -2.46, "tensor": [[-2.8, 0.64, -0.26], [0.53, -2.86, -0.95], [-0.34, -0.94, -1.7]]}, {"site": "O5", "mean": -2.56, "tensor": [[-2.28, -0.57, 0.5], [-0.52, -2.36, 0.56], [0.39, 0.53, -3.06]]}]}, "measured": ["Measured on V3O5 (semiconducting low-temperature phase, P2/c): electronic permittivity 3.3 (single crystal, 296 K, reflectance spectra)."], "ground_state": {"method": "r²SCAN+U", "program": "dft", "energy_above_hull_meV_per_atom": 0, "magnetic_order": "ferromagnetic"}, "notes_on_the_results": {"notes": ["Where the gap without exact exchange is narrow or closed, as it is here, HSE06's electronic permittivity can be far off.", "The remaining notes are on the crystal's structure and ground state.", "The crystal's relaxation began in space group P2_1/c with 32 atoms in the primitive cell, and didn't keep that symmetry."]}, "run_times": {"this_property": ["HSE06 single point (16 atoms, 60 k-points, spin-polarised): 8.6 min on 16 vCPUs (AMD EPYC).", "HSE06 DFPT permittivity and Born charges with their ground state (16 atoms, 60 k-points, further k-points of its own for the field's response, spin-polarised): 4.3 min on 32 vCPUs (AMD EPYC).", "Together these used 4.6 vCPU-hours."]}}